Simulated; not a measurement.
{"formula": "MoO2(TeO3)", "space_group": "P2_1/c", "property": "relaxed structure and formation energy", "method": {"name": "r²SCAN+rVV10", "program": "dft", "known_error": "On layered crystals in our tests, it missed measured formation enthalpies by 0.08 eV per atom and volumes by 1.9% on average. Its competing phases and elements may have used any of our builds. Put on one zero, their energies agreed within 0.13 meV per atom in nine of ten, but about one magnetic run in fifty ended in another state."}, "notes": ["A learned potential took the relaxation's first steps, and DFT finished it. No distortion of lower symmetry was looked for, except any that an order of spins or orbitals brings, so the crystal may be unstable against one.", "The values with spin–orbit coupling rest on a further run, with no atom moved. All the others leave it out.", "The hull is built from a list of measured and predicted phases of these elements, in the same method. Most of those were relaxed by a learned potential and then loosely by DFT, which in a few left the potential's cell as it was.", "In our tests the cohesive energies of 22 transition metals missed by 0.4 eV per atom on average, and a compound carries its elements' errors in proportion.", "A label such as O1 counts that element's sites, in the structure's order.", "The formation energy is relative to bcc Mo, trigonal Te and O₂ molecules.", "Our list of phases has no other structure of this formula, so none was compared.", "In a wide-gap oxide of Ti, V, Nb, Ta, Mo or W, the gap in r²SCAN+rVV10 is typically 0 to 15% below the measured edge of absorption, by our tests."], "values": {"formation_energy_eV_per_atom": -1.664, "energy_above_hull_meV_per_atom": 16, "cohesive_energy_eV_per_atom": 4.91, "band_gap_eV": 3.01, "gap_is_direct": false, "least_direct_gap_eV": 3.03, "density_g_per_cm3": 5.36, "volume_Å3_per_atom": 13.44, "magnetic_order": "none", "formation_energy_with_spin_orbit_eV_per_atom": -1.655, "band_gap_with_spin_orbit_eV": 2.99, "least_direct_gap_with_spin_orbit_eV": 3.01, "dimensions_of_bonding": 2, "is_polar": false, "nearest_neighbours_Å": {"Mo–O": 1.7, "Te–O": 1.91}, "neighbours": {"Mo": "6 O at 1.70 to 2.27 Å [MoO₆ octahedron, uneven bonds, angles 73 to 103°]", "Te": "5 O (3 at 1.91 to 1.93 and 2 at 2.46 to 2.49 Å) [TeO₃ trigonal pyramid]", "O1 and O3": "1 Mo at 1.70 to 1.73 Å", "O2": "1 Te at 1.93 Å and 2 Mo at 2.17 and 2.27 Å", "O4": "1 Mo at 1.89 Å and 1 Te at 1.92 Å (Mo–O–Te 144°)", "O5": "2 Te at 1.91 and 2.46 Å and 1 Mo at 2.03 Å"}, "shortest_distances_of_other_pairs_Å": {"Mo–Mo": 3.56}, "lowest_mixture_of_other_formulas": [{"formula": "MoTe2O7", "space_group": "P2_1/c", "share_of_atoms": 0.714, "formation_energy_eV_per_atom": -1.515, "structure_is_from": "the Materials Project"}, {"formula": "MoO3", "space_group": "P2_1/c", "share_of_atoms": 0.286, "formation_energy_eV_per_atom": -2.093, "structure_is_from": "the Materials Project"}], "energy_above_that_mixture_meV_per_atom": 16}, "structure": {"cell": {"a": 4.706, "b": 13.691, "c": 5.848, "beta": 92.78}, "sites": [["Mo", "4e", 0.0199, 0.1091, 0.1648], ["Te", "4e", 0.4867, 0.0978, 0.6967], ["O", "4e", 0.1421, 0.6327, 0.0816], ["O", "4e", 0.2062, 0.0362, 0.8786], ["O", "4e", 0.2406, 0.2062, 0.1406], ["O", "4e", 0.2683, 0.645, 0.5559], ["O", "4e", 0.3115, 0.0225, 0.3343]], "relaxed_in": "r²SCAN+rVV10", "before_relaxation": {"source": "a calculated one from the Open Quantum Materials Database", "space_group": "P2_1/c", "cell": {"a": 4.7, "b": 13.433, "c": 5.904, "beta": 93.01}, "sites": [["Mo", "4e", 0.0156, 0.1118, 0.1635], ["Te", "4e", 0.4836, 0.1003, 0.6909], ["O", "4e", 0.1517, 0.6343, 0.0822], ["O", "4e", 0.2027, 0.0381, 0.8788], ["O", "4e", 0.2378, 0.2138, 0.1494], ["O", "4e", 0.2733, 0.6502, 0.5568], ["O", "4e", 0.3124, 0.0248, 0.3349]]}}, "notes_on_the_results": {"notes": ["Through its 6 O, Mo shares an edge with 1 Mo, and corners with 6 Te. Through its 5 O, Te shares an edge with 1 Te, and corners with 6 Mo.", "The strongest bonds, judged by their lengths, form layers, and the shortest contact between those is Te–O at 2.93 Å.", "The MoO₃ in the mixture lies 22 meV per atom below a measured form, which is in space group Pnma (COD 9014987).", "No moments survive from a start with parallel spins.", "The band gap is indirect, from a point near k = (0.08, 0, −0.19) to a point near k = (0.12, 0, 0). At their nearest, the two edges' k-points lie 0.21 Å⁻¹ apart. The least direct gap lies at Γ. Here k is in the reciprocal axes of the conventional cell."]}, "run_times": {"relaxation_and_ground_state": ["The learned potential PET-MAD, first guess at the structure, which DFT may not use (28 atoms): 13 s on 4 vCPUs (AMD EPYC).", "r²SCAN+rVV10 single point (28 atoms, 24 k-points, spin-polarised): 12 s on 16 vCPUs (AMD EPYC).", "r²SCAN+rVV10 single point (28 atoms, 18 k-points): 13 s on 4 vCPUs (AMD EPYC).", "r²SCAN+rVV10 relaxation, 2 runs (28 atoms): 13 s (100 k-points, 2 steps) and 28 s (24 k-points, 12 steps) on 16 vCPUs (AMD EPYC).", "r²SCAN+rVV10 single point with band energies, 2 runs (28 atoms, 24 k-points): 10 s (bands at 26 k-points) and 19 s (bands at 78 k-points) on 16 vCPUs (AMD EPYC).", "r²SCAN+rVV10+SOC single point with band energies (28 atoms, 18 k-points, bands at 14 k-points): 24 s on 16 vCPUs (AMD EPYC).", "Together these used 30 vCPU-minutes."]}}